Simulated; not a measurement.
{"formula": "Sr6YRh(BO3)6", "space_group": "R-3", "property": "point defect", "of": {"defect": "Mg on Y's site"}, "method": {"name": "r²SCAN supercell at one k-point, searched from several starting structures in PBEsol, corrected for its size, and set against HSE06's band edges", "program": "VASP 6.6.1, with our DFT code for the band edges and the permittivity, and pydefect 0.10.1 for the correction", "known_error": "Twenty-four acceptors' levels were 0.26 eV from measured ones on average, and mostly too deep; formation energies were 0.5 eV off for Schottky and Frenkel pairs, nearly all in halides, and a like calculation of neutral oxygen vacancies was 0.8 eV off."}, "notes": ["Charges from +1 to −1 were calculated, in a supercell of 128 atoms whose images lie 12.2 Å apart. There, at one mean-value k-point, away from Γ, VASP relaxed eight defect structures with PBEsol, and then, with r²SCAN, the best at each charge that the defect held. A relaxation stops, often at its first step in the second functional, once it is predicted to gain under 4 meV more in the first or 8 meV in the second, and that gain is counted. One that runs out of steps may have up to 50 meV left. The size correction (after Kumagai and Oba) uses a static permittivity of 10.1 to 10.3 by axis.", "Only the nearest neighbours are listed, so longer bonds may be left out.", "The remaining notes are on the crystal's structure and ground state.", "In our tests on compounds of Rh, Ir, Pd, Pt or Au with oxygen or a halogen, the gap in r²SCAN was typically 30 to 50% narrower than HSE06's, which may itself be too wide."], "caution": "Some of these results are doubtful; see the notes after them.", "structure": {"cell": {"a": 12.231, "c": 9.116}, "sites": [["Sr", "18f", 0.0427, 0.4708, 0.3034], ["Y", "3a", 0, 0, 0], ["Rh", "3b", 0, 0, 0.5], ["B", "18f", 0.0562, 0.1928, 0.2408], ["O", "18f", 0.0071, 0.2631, 0.1873], ["O", "18f", 0.0322, 0.8726, 0.1534], ["O", "18f", 0.0419, 0.1631, 0.3895]], "relaxed_in": "r²SCAN", "starting_structure": "a calculated one from the Materials Cloud three-dimensional crystals database, as copied in the data set Massive Atomic Diversity"}, "values": {"stable_charges": null, "transition_levels": null, "formation_energy_with_fermi_level_at_valence_band_top_eV": null, "formation_energy_with_fermi_level_in_mid_gap_eV": null}, "ground_state": {"method": "r²SCAN", "program": "our DFT code", "energy_above_hull_meV_per_atom": 0, "magnetic_order": "none"}, "notes_on_the_results": {"notes": ["The band edges are HSE06's, by our DFT code, 4.4 eV apart. Aligned by the mean electrostatic potential, HSE06's valence-band top lies 1.10 eV below r²SCAN's, and its conduction-band bottom 0.54 eV above r²SCAN's, whose gap is 2.75 eV with the supercell's settings. Unless it is said below, a deep level stays put while those edges move, so its depth changes by that edge's shift.", "The defect's levels aren't settled, since at a charge of +1 a run didn't finish or didn't settle.", "The study goes on without counting those runs of the defect, so none of the numbers below is settled. That leaves no calculated state at a charge of +1, though one there may be stable. It may lie far lower, so any formation energy below may be far too high, and any charge beyond those that were calculated is a guess. As the Fermi level rises through the gap, the defect's charge goes from 0 to −1. (0/−1) lies 1.25 eV above the valence-band top and 3.14 eV below the conduction-band bottom: its hole traps itself on a single Rh (one with 6 O neighbours). That comes from the closed shell's own orbital, counted from the band edge, which avoids the self-interaction that spreads such a carrier. This level moves with that edge, so HSE06's shift is no part of its depth.", "At a charge of −1, it has 6 O at 2.16 Å, where Y had 6 O at 2.27 Å. At a charge of 0 the defect has the trapped hole. 72% of its orbital is on one Rh, with 8% on one O nearby. The Rh's 6 bonds to O, of 2.04 to 2.08 Å, shorten by between 0.02 and 0.09 Å.", "Formation energy, not settled: −0.25 eV with the Fermi level in mid-gap (0.69 eV at the valence-band top and −2.45 eV at the conduction-band bottom), under the conditions of growth that favour the defect most, with chemical potentials, counted from the elements at 0 K, of −5.22 eV for Mg and −8.87 eV for Y, in equilibrium with O₂ gas at 1000 K and 1 bar, solid Sr₃(BO₃)₂ from the Materials Project, solid Sr₃Rh₁₆O₃₂ from the Materials Project, solid SrB₂O₄ (structure by analogy) and solid Sr₂Mg(BO₃)₂ from the Materials Project. Where the energy is below zero, the defect would form until it had moved the Fermi level.", "At a charge of 0 the defect can capture an electron from the conduction-band bottom, which frees 3.14 eV. Its luminescence isn't settled, since its levels aren't, so these numbers are only for information. The atoms then move, by 2.0 amu^½ Å in mass-weighted distance, and give 0.86 eV to phonons, so the emission peaks at 2.28 eV. Of that relaxation, 0.29 eV is the correction for the cell's size, mostly for the ions' polarisation beyond it. The motion and its forces are only those within the cell. By the forces that set off that motion, the phonons' mean energy is 95 meV, and so the Huang–Rhys factor is 9.0. That makes the band 0.67 eV wide at half its height in the cold, and 0.69 eV at 300 K. The two states' parabolas cross 1.5 eV up, which is the classical barrier to capture without light. Any error in HSE06's gap passes into these energies.", "At a charge of +1 at least one starting structure didn't settle, or rearranged the whole cell, and is left out."]}, "run_times": {"this_property": ["Our DFT code, r²SCAN single point (32 atoms, 3×3×3 k-mesh): 12 s on 4 vCPUs (AMD EPYC).", "Our DFT code, HSE06 single point with band energies (32 atoms, 3×3×3 k-mesh, bands at 2 k-points): 1.7 min on 16 vCPUs (AMD EPYC).", "Our DFT code, r²SCAN single point with band energies (32 atoms, 4×4×4 k-mesh, bands at 4 k-points): 8 s on 16 vCPUs (AMD EPYC).", "Our DFT code, r²SCAN DFPT Γ-point phonons, permittivity and Born charges with their ground state (32 atoms, 54 k-points, further k-points of its own for the field's response): 95 s on 16 vCPUs (AMD EPYC).", "pydefect, finite-size charge corrections, 9 runs: 2 to 3 s each on 4 vCPUs, summing to 23 s.", "Its runs, timed or not, include those on the perfect crystal, and any on an element, but not those behind its hull of competing phases."]}}